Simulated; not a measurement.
{"formula": "Au4InSn3", "space_group": "P2/c", "property": "Mössbauer parameters", "of": {"nucleus": "119Sn"}, "method": {"name": "r²SCAN", "program": "dft", "known_error": "In our tests its isomer shifts missed 27 measured ones by 0.12 mm/s on average, and its splittings were typically a quarter off, and too large for tin(II)."}, "notes": ["The parameters are for atoms at rest. Velocities are for the γ ray of 23.87 keV. The splitting has the sign of eQVzz, for the excited level's tabulated quadrupole moment Q of −132 mb (Stone, IAEA, INDC(NDS)-0833, 2021). A site's number counts its element's sites in the structure's order.", "The isomer shift is against CaSnO₃ or SnO₂, from the density at the nucleus by a straight line that is fitted to the measured shifts of 27 sites. How well it ranks similar crystals hasn't been tested.", "Spin–orbit coupling is left out, which can move the gradients at and beside Au, In and Sn. In our tests it moved some heavy elements' by next to nothing, and Bi's in Bi₂Se₃ by over half.", "Where the asymmetry is near 1, the signs and Vzz's axis say little."], "values": {"sites": {"Sn1": {"isomer_shift_mm_per_s": 2.38, "quadrupole_splitting_mm_per_s": -0.25, "Vzz_1e21_V_per_m2": 2.76, "asymmetry": 0.7, "Vzz_axis": "at 49° to its shortest bond (to Au)"}, "Sn2": {"isomer_shift_mm_per_s": 2.39, "quadrupole_splitting_mm_per_s": -0.32, "Vzz_1e21_V_per_m2": 3.43, "asymmetry": 0.84, "Vzz_axis": "at 73° to its shortest bond (to Au)"}, "Sn3": {"isomer_shift_mm_per_s": 2.45, "quadrupole_splitting_mm_per_s": -0.28, "Vzz_1e21_V_per_m2": 3.25, "asymmetry": 0.59, "Vzz_axis": "at 48° to its shortest bond (to Au)"}}, "mean_isomer_shift_mm_per_s": 2.41}, "structure": {"cell": {"a": 6.994, "b": 8.314, "c": 6.785, "beta": 111.35}, "sites": [["Au", "4g", 0.2496, 0.125, 0.5005], ["Au", "4g", 0.2505, 0.3748, -0.0004], ["In", "2e", 0, 0.8755, 0.25], ["Sn", "2e", 0, 0.3745, 0.25], ["Sn", "2f", 0.5, 0.1245, 0.25], ["Sn", "2f", 0.5, 0.6256, 0.25]], "relaxed_in": "r²SCAN", "starting_structure": "a calculated one from the Alexandria database"}, "ground_state": {"method": "r²SCAN", "program": "dft", "energy_above_hull_meV_per_atom": 51, "magnetic_order": "none"}, "notes_on_the_results": {"notes": ["At Sn1, a coarser mesh of k-points changes the quadrupole splitting by 0.03 mm/s.", "At Sn2, a coarser mesh of k-points changes the quadrupole splitting by 0.03 mm/s.", "At Sn3, a coarser mesh of k-points changes the quadrupole splitting by 0.05 mm/s.", "By Löwdin's projections, Sn1's valence shell holds 1.72 s and 2.55 p electrons, of which the p orbital along the axis of Vzz holds 0.83 electrons, and the two across it 0.86 each on average; Sn2's valence shell holds 1.72 s and 2.53 p electrons, of which the p orbital along the axis of Vzz holds 0.82 electrons, and the two across it 0.86 each on average; Sn3's valence shell holds 1.74 s and 2.52 p electrons, of which the p orbital along the axis of Vzz holds 0.81 electrons, and the two across it 0.86 each on average. These counts move charge from anions to cations, so they compare only between sites with like neighbours, and to about 0.03 electron. In our tests an imbalance of under 0.2 electron followed the gradient poorly. In a few test crystals an s electron was worth about +3.6 mm/s of shift, and a p electron −0.4."]}, "run_times": {"this_property": ["r²SCAN single point with electric field gradients, 2 runs (16 atoms): 37 s (252 k-points) and 54 s (504 k-points) on 16 vCPUs (Intel Xeon).", "r²SCAN single point (16 atoms, 240 k-points): 26 s on 16 vCPUs (AMD EPYC).", "Together these used 31 vCPU-minutes."]}}